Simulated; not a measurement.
{"formula": "Au8ZnGa2", "space_group": "P-1", "property": "Mössbauer parameters", "of": {"nucleus": "197Au"}, "method": {"name": "r²SCAN", "program": "dft", "known_error": "Those of linear gold(I) were 11 to 38% too small, and those of square-planar gold(III) up to 1.9 mm/s off, most of all where the measured one is near zero."}, "notes": ["Spin–orbit coupling is left out, which can move the gradients at and beside Au. In our tests it moved some heavy elements' by next to nothing, and Bi's in Bi₂Se₃ by over half."], "structure": {"cell": {"a": 4.762, "b": 6.195, "c": 7.389, "alpha": 109.41, "beta": 106.88, "gamma": 96.66}, "sites": [["Au", "2i", 0.1768, 0.9632, 0.375], ["Au", "2i", 0.2139, 0.4383, 0.3342], ["Au", "2i", 0.2867, 0.6522, 0.0417], ["Au", "2i", 0.3774, 0.8682, 0.7675], ["Zn", "1a", 0, 0, 0], ["Ga", "2i", 0.2651, 0.3741, 0.6793]], "relaxed_in": "r²SCAN", "starting_structure": "a calculated one from the Alexandria database"}, "values": {"sites": {"Au1": {"isomer_shift_mm_per_s": null, "quadrupole_splitting_mm_per_s": -1.9, "Vzz_1e21_V_per_m2": -17.1, "asymmetry": 0.54, "Vzz_axis": "towards a neighbouring Au"}, "Au2": {"isomer_shift_mm_per_s": null, "quadrupole_splitting_mm_per_s": -1.34, "Vzz_1e21_V_per_m2": -11.7, "asymmetry": 0.71, "Vzz_axis": "towards a neighbouring Au"}, "Au3": {"isomer_shift_mm_per_s": null, "quadrupole_splitting_mm_per_s": 0.73, "Vzz_1e21_V_per_m2": 6.65, "asymmetry": 0.46, "Vzz_axis": "at 57° to its shortest bond (to Ga)"}, "Au4": {"isomer_shift_mm_per_s": null, "quadrupole_splitting_mm_per_s": -1.01, "Vzz_1e21_V_per_m2": -9.45, "asymmetry": 0.18, "Vzz_axis": "towards a neighbouring Au"}}}, "ground_state": {"method": "r²SCAN", "program": "dft", "energy_above_hull_meV_per_atom": 12, "magnetic_order": "none"}, "notes_on_the_results": {"notes": ["The parameters are for atoms at rest. Velocities are for the γ ray of 77.3 keV. The splitting has the sign of eQVzz, for the ground level's tabulated quadrupole moment Q of +547 mb (Stone, IAEA, INDC(NDS)-0833, 2021). A site's number counts its element's sites in the structure's order.", "At Au1 the isomer shift comes out as +1.17 mm/s.", "At Au2 the isomer shift comes out as +1.01 mm/s.", "At Au3 the isomer shift comes out as +1.07 mm/s.", "At Au4 the isomer shift comes out as −0.48 mm/s.", "By Löwdin's projections in the DFT code, Au1's d orbitals hold 9.70 electrons, and dxy + dx²−y² − (dxz + dyz)/2 − dz² is +0.03, with z along the axis of Vzz; Au2's d orbitals hold 9.69 electrons, and dxy + dx²−y² − (dxz + dyz)/2 − dz² is +0.03, with z along the axis of Vzz; Au4's d orbitals hold 9.77 electrons, and dxy + dx²−y² − (dxz + dyz)/2 − dz² is +0.03, with z along the axis of Vzz. These counts move charge from anions to cations, so they compare only between sites with like neighbours, and to about 0.03 electron. A positive imbalance makes Vzz more positive, but uneven p orbitals, which aren't counted, often outweigh it.", "The isomer shift is against a source in Pt, from the density at the nucleus by a straight line that is fitted to the measured shifts of 12 sites. It misses those by nearly a fifth of their range, so the shift isn't given as a value."]}, "run_times": {"this_property": ["r²SCAN single point with electric field gradients (11 atoms, 1,134 k-points): 1.8 min on 16 vCPUs (Intel Xeon).", "r²SCAN single point with electric field gradients on a coarser k-mesh as a check (11 atoms, 539 k-points): 34 s on 16 vCPUs (Intel Xeon).", "r²SCAN single point (11 atoms, 539 k-points): 30 s on 16 vCPUs (AMD EPYC).", "Together these used 46 vCPU-minutes."]}}